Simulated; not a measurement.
{"what": "One Ar atom of 15 eV hits bare Cu(111), along the normal, as an ion from a plasma would", "aimed_at": "a point 0.1 Å from the middle of the widest gap between the top atoms", "series": "Other records change one of the energy, the projectile, the angle, the aim and the surface.", "method": "Born–Oppenheimer dynamics on r²SCAN forces from plane-wave PAW DFT in VASP, at a cutoff of 400 eV, with the PAW files Cu and Ar_GW, the Γ point, Gaussian smearing of 0.2 eV and no dipole correction. Our script moved the atoms by velocity Verlet, with a varying time step. The slab was relaxed in r²SCAN, to forces of 0.03 eV/Å, and starts at rest, with no thermal or zero-point motion. The Ar arrives as a neutral atom with 15 eV far from the surface, and stands for an ion that has been neutralised on its way in. The atoms at the slab's back are on weak springs, with friction and a mass of at least 16 daltons, so that they take up the shock as a deep solid would. Atoms over 5.2 Å to the side of the first contact have a weaker friction, which takes up what would have spread sideways, unless the projectile has touched them or they're off their sites. Spin-polarised states are tried as atoms come loose, but only for H and for those with two or more unpaired electrons when free, and not always for fast ones, which can be taken out from 1 Å beyond a bond's length. If a trial's state is lower, and the atom or group that gains the moment is loose, that gets the difference back as motion, having been pulled back by too high a state. Otherwise the difference is lost. Whatever comes clear of the slab is taken out of the cell, and its energy is corrected for the rest of its way by calculating it and the slab apart. The run ends 60 fs after the last atom had 1 eV or was on its way out, or at a limit of time or steps. It goes on for up to 510 fs after the hardest collision while a halogen, or a projectile heavier than He, is driven in and most of the energy is potential, since it may then rebound. If a bond has changed, an atom other than H is over 2 Å from its place, or the slab has gained or lost an atom, it's then relaxed with its back held, which is a sudden quench.", "surface": "The slab was cut from the bulk crystal, with 5 atomic layers. The lowest 2 are held at the bulk's places. For this impact it was repeated sideways, to 2.58 times the area. The cell is Cu₁₅₅, over 170 Å², and 8.2 Å thick. Here only 31 atoms count as its back, and the rest are free.", "known_errors": "This is one trajectory, and no yield or mean. The first collision changes smoothly with the aim and the energy, but what leaves and what damage stays can change wholly with a shift of a few tenths of an Å, as a real surface's vibrations would bring. The surface is undamaged, where one under a plasma is soon disordered. The electrons stay in their ground state, so an ion's neutralisation energy and any heating of the electrons are left out. Along the part of its path that lies no more than 1 Å outside the slab, Lindhard and Scharff's formula puts the projectile's loss to them at 0.2 eV (1% of its energy), which is only a rough guide for so slow an atom. The usual cells' sizes and frictions were tested with the learned potential NEP89 and a ZBL repulsion, on 780 impacts of Ar at 25 to 75 eV on 13 surfaces, against cells of about 800 to 1,500 atoms, which for the amorphous ones were wider but no deeper. The projectile's fate was the same in 97%, and the energy that it kept differed by a mean 0.4% of the impact's. Where either cell lost an atom off its top, both lost as many in about 70%. The counts of broken bonds differed by 28% of their mean. In r²SCAN this method passed our check against measured scattering and trapping of noble gases on Pt and W, which doesn't test damage or sputtering. For Xe of 4 to 14 eV on Pt(111), the 89 of 96 trajectories that left at the measured angles lost a mean 47% of their energy, against 53% measured at 800 K (Rettner, Barker and Bethune, Phys. Rev. Lett. 67, 2183 (1991), read off a later replot). Their mean error was 11% of the loss, and 34% of its larger changes, of which 94% had the right sign. That met the mark that we had set beforehand. Of He atoms of 8, 15 and 25 eV on W(100), in a narrower cell of 64 atoms with the c(2×2) reconstruction, 0 of 32, 4 of 32, 9 of 32 weren't reflected, which a thin slab and a short run overstate, against 1%, 6%, 20% measured (van Gorkum and Kornelsen, Radiat. Eff. 52, 25 (1980)). That met the mark that we had set beforehand.", "depths": "Depths count down from the host's top, which is the highest atom of its own elements in the slab at rest, outside any loose molecule, and are negative above that. Bonds are judged by distance.", "first_atoms_near_the_line_of_flight_in_r²SCAN": [{"atom": "Cu", "depth_Å": 0.0, "off_the_line_by_Å": 1.36, "bonded_to": "9 Cu", "its_shortest_bond_Å": 2.51, "Bader_charge_e": -0.03}, {"atom": "Cu", "depth_Å": 0.0, "off_the_line_by_Å": 1.47, "bonded_to": "9 Cu", "its_shortest_bond_Å": 2.51, "Bader_charge_e": -0.03}, {"atom": "Cu", "depth_Å": 0.0, "off_the_line_by_Å": 1.53, "bonded_to": "9 Cu", "its_shortest_bond_Å": 2.51, "Bader_charge_e": -0.03}, {"atom": "Cu", "depth_Å": 2.08, "off_the_line_by_Å": 1.38, "bonded_to": "12 Cu", "its_shortest_bond_Å": 2.52, "Bader_charge_e": 0.03}], "outcome_in_r²SCAN": "The Ar is reflected, and keeps 2.17 eV (14.4% of its energy). Nothing else leaves within 217 fs. No bond is left broken or new.", "the_trajectory_in_r²SCAN": {"fs": 217, "steps": 63, "the_projectile's_greatest_depth_Å": -0.67, "its_closest_approaches_Å": {"Cu": 1.74}, "what_came_clear": [{"what": "Ar", "through": "the top", "clear_after_fs": 158, "kinetic_energy_far_away_eV": 2.17, "degrees_from_the_normal": 0, "turned_by_degrees": 180, "cost_of_the_rest_of_its_way_when_taken_out_eV": 0.03}], "greatest_kinetic_energy_of_one_of_the_slab's_atoms_eV": {"Cu": {"in_the_trajectory": 3.07, "from_a_head-on_collision_of_two_free_atoms": 14.22}}, "where_the_energy_is_at_the_end_eV": {"the_motion_of_all_that_left": 2.17, "the_motion_of_all_that_stayed": 6.23, "potential_energy": 3.0, "taken_up_by_friction": 3.51, "lost_by_the_total's_error": 0.09}, "some_steps": {"columns": ["fs", "the projectile's depth, Å", "its kinetic energy, eV", "its nearest atom, Å", "the slab's kinetic energy, eV", "the potential energy, eV"], "rows": [[1.3, -3.74, 15.03, "Cu 3.98", 0.0, -0.03], [8.9, -3.09, 14.94, "Cu 3.38", 0.0, 0.01], [16.6, -2.44, 14.57, "Cu 2.80", 0.0, 0.35], [24.5, -1.79, 13.06, "Cu 2.26", 0.02, 1.82], [33.3, -1.16, 7.88, "Cu 1.83", 0.42, 6.57], [37.8, -0.92, 4.07, "Cu 1.74", 1.54, 9.3], [65.5, -0.85, 0.78, "Cu 2.35", 5.76, 8.4], [88.9, -1.44, 1.72, "Cu 2.90", 6.79, 6.34], [110.4, -2.1, 2.1, "Cu 3.29", 4.65, 7.98], [130.5, -2.75, 2.2, "Cu 3.74", 3.75, 8.29], [150.5, -3.4, 2.2, "Cu 4.24", 3.51, 7.92], [193.5, null, null, null, 5.94, 4.18]]}}, "the_hardest_collision": {"about": "The step with the greatest force on the projectile, before anything had left. Its potential energy counts from the slab at rest and the projectile far away, and is a single point in each method on r²SCAN's structures. ", "fs": 37.8, "depth_Å": -0.92, "nearest_atom": "Cu", "distance_Å": 1.74, "r²SCAN_force_eV_per_Å": 18.1, "the_projectile's_kinetic_energy_eV": 4.07, "potential_energy_eV": {"r²SCAN": 9.3, "r²SCAN+rVV10": 9.07, "PBEsol": 8.67, "RPBE": 10.57}, "the_methods'_spread": "1.90 eV, which is 13% of the impact's energy"}, "starting_structure": {"about": "36 atoms at and beneath the first contact, relaxed in r²SCAN. All places are in Cartesian Å, with x and y from the aim, and z from the host's top. The line of flight crosses x = y = 0 at z = 0.00.", "cell": [[13.081, 5.035, 0.0], [-10.901, 8.811, 0.0], [0.0, 0.0, 22.2]], "atoms": ["Cu 1.36 -0.03 0.00", "Cu -0.82 1.22 0.00", "Cu -0.81 -1.29 0.00", "Cu 1.36 2.49 0.00", "Cu 1.36 -2.56 0.00", "Cu -3.00 -0.04 0.00", "Cu 3.54 1.22 0.00", "Cu 3.54 -1.29 0.00", "Cu -0.81 3.74 0.00", "Cu -3.00 2.49 0.00", "Cu -0.82 -3.81 0.00", "Cu -3.00 -2.55 0.00", "Cu 3.55 3.74 0.00", "Cu 1.36 5.00 0.00", "Cu 3.54 -3.81 0.00", "Cu 1.36 -5.07 0.00", "Cu -5.17 1.22 0.00", "Cu 0.64 1.22 -2.08", "Cu 0.63 -1.29 -2.08", "Cu -1.55 -0.03 -2.08", "Cu 2.82 -0.03 -2.08", "Cu -1.54 2.49 -2.08", "Cu -1.55 -2.55 -2.08", "Cu 2.82 2.49 -2.08", "Cu 0.64 3.75 -2.08", "Cu 2.82 -2.55 -2.08", "Cu 0.64 -3.81 -2.08", "Cu -3.73 1.22 -2.08", "Cu -3.72 -1.29 -2.08", "Cu -0.09 -0.03 -4.16", "Cu 2.09 1.23 -4.15", "Cu 2.09 -1.29 -4.16", "Cu -0.09 2.49 -4.16", "Cu -0.09 -2.55 -4.15", "Cu -2.27 1.22 -4.16", "Cu -2.28 -1.29 -4.16"]}, "run_times": ["r²SCAN relaxation in VASP (155 atoms): 2,697 s on 32 vCPUs (Intel Xeon).", "single points of a free atom or molecule in VASP, in several spin states (r²SCAN) (1 atoms): 32 s on 16 vCPUs (AMD EPYC).", "a leg of a r²SCAN trajectory in VASP, 2 runs (156 atoms): 1,817 to 13,132 s each on 32 vCPUs (AMD EPYC).", "single points in VASP (r²SCAN, r²SCAN+rVV10, PBEsol, RPBE), 2 runs (155 to 156 atoms): 1,386 to 1,547 s each on 32 vCPUs (AMD EPYC, Intel Xeon).", "single points of a free atom or molecule in VASP, in several spin states (r²SCAN, r²SCAN+rVV10, PBEsol, RPBE) (1 atoms): 54 s on 16 vCPUs (AMD EPYC).", "r²SCAN single point in VASP, with Bader's charges by critic2 (155 atoms): 992 s on 32 vCPUs (Intel Xeon)."]}